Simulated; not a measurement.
{"material": "amorphous Si₇₄Mg₂₀P₆ oxide", "nominal_atomic_percent": {"Mg": 7.07, "O": 64.66, "P": 2.12, "Si": 26.15}, "how_its_cells_were_made": "The learned potential PET-MAD-S 1.6 cooled 6 melts of about 99 atoms (starting temperature 3800 to 4500 K) at 83 to 98 K/ps, with its pressure corrected to DFT's, to 45% of their starting temperature, and then to 300 K in a few ps. VASP, in r²SCAN+rVV10 without spin, then relaxed each glass's atoms and volume at 0 K. Springs kept the hot anions from pairing. So fast a quench leaves more disorder than a real glass has, and the composition may really crystallise or unmix.", "cell": "Number 2 of 6. One cell's values scatter about the glass's.", "atoms_in_the_cell": {"Mg": 7, "O": 64, "P": 2, "Si": 26}, "structure": {"method": "A learned potential's quench, last relaxed in r²SCAN+rVV10 by our DFT code.", "cubic_cell_side_angstrom": 11.174, "positions_angstrom": {"Mg": [[3.29, 7.2, 6.93], [0.98, 6.22, 5.31], [0.37, 9.12, 5.64], [0.56, 3.2, 9.55], [3.79, 3.83, 8.32], [2.43, 3.22, 5.43], [6.39, 8.84, 5.67]], "O": [[7.96, 2.15, 7.11], [10.46, 4.5, 1.03], [0.76, 4.27, 5.27], [8.42, 5.97, 1.84], [8.44, 8.94, 8.88], [1.96, 1.6, 4.27], [10.19, 2.11, 9.5], [9.64, 6.6, 7.3], [6.73, 2.6, 3.87], [5.3, 6.1, 4.69], [7.79, 7.54, 5.7], [0.73, 9.45, 1.39], [10.87, 4.92, 8.76], [3.91, 6.0, 2.48], [2.8, 6.72, 4.84], [3.11, 7.31, 0.26], [0.13, 11.01, 10.49], [1.02, 3.3, 2.64], [10.36, 8.56, 10.65], [8.39, 3.29, 1.97], [2.64, 10.83, 2.62], [6.74, 4.32, 6.16], [4.61, 8.81, 6.54], [5.32, 0.81, 0.0], [6.96, 1.02, 1.84], [1.48, 6.33, 7.19], [6.59, 9.64, 3.96], [5.82, 3.4, 1.5], [3.39, 10.94, 7.78], [4.39, 8.37, 3.42], [7.52, 10.71, 11.05], [7.81, 7.98, 0.15], [9.69, 9.14, 6.56], [0.3, 0.72, 2.31], [5.61, 3.32, 10.06], [4.36, 5.24, 7.04], [10.63, 7.38, 5.1], [4.47, 1.33, 3.67], [1.79, 9.03, 10.21], [3.4, 10.77, 5.22], [1.21, 1.18, 8.54], [5.81, 1.25, 5.99], [9.89, 4.73, 3.6], [2.07, 4.32, 8.84], [3.47, 7.59, 8.95], [4.55, 3.52, 5.06], [1.35, 3.08, 0.06], [3.98, 4.82, 0.17], [10.06, 11.0, 8.18], [6.35, 7.56, 2.13], [10.55, 2.24, 4.34], [7.57, 10.69, 7.11], [1.64, 5.43, 1.33], [3.68, 1.84, 9.37], [0.61, 9.98, 4.04], [6.09, 1.13, 8.62], [1.3, 6.66, 9.83], [6.45, 5.64, 0.19], [8.28, 4.51, 8.27], [5.64, 10.07, 1.53], [3.02, 2.38, 7.04], [9.05, 6.48, 9.81], [9.4, 3.96, 6.0], [2.03, 8.97, 6.62]], "P": [[2.48, 7.66, 10.04], [6.46, 11.15, 0.77]], "Si": [[8.93, 9.97, 7.74], [10.45, 3.8, 4.8], [0.41, 9.53, 11.0], [9.32, 7.56, 6.03], [6.99, 2.58, 2.27], [5.42, 2.13, 4.68], [3.15, 5.87, 1.08], [6.86, 0.99, 7.21], [5.28, 4.89, 5.77], [0.6, 1.91, 3.32], [3.13, 0.45, 3.92], [1.03, 10.44, 2.61], [4.06, 6.84, 3.86], [3.36, 9.84, 6.55], [2.77, 1.2, 8.11], [10.89, 0.75, 9.22], [8.91, 8.06, 10.16], [5.23, 1.71, 9.84], [0.84, 4.01, 1.18], [9.28, 4.64, 2.1], [5.51, 4.32, 0.21], [5.81, 8.95, 2.79], [1.19, 5.6, 8.54], [9.41, 5.62, 8.53], [8.08, 3.74, 6.87], [7.26, 6.77, 1.07]]}}, "density": {"method": "The volume that VASP's r²SCAN+rVV10 gave after the learned potential's quench.", "known_error": "It was 4% from the measured density (root mean square) in 45 oxide glasses and dense films.", "g_per_cm3": 2.36}, "thermal_conductivity": {"method": "Calculated by the harmonic theory of Allen and Feldman, in r²SCAN+rVV10 without spin, by our plane-wave PAW DFT code. That relaxed the cell's atoms again at its volume, to 0.003 eV/Å, and found its force constants by perturbation theory, at 500 eV and Γ. They were interpolated to 4×4×4 wavevectors, with the long-ranged forces of the Born charges. A mode's diffusivity sums its couplings to the others by the heat flux, and we gave that sum's delta function a Gaussian's standard deviation of 1.5 meV, which is four spacings of the lower half of the modes. The modes have Bose–Einstein statistics, and the structure is frozen at every temperature. Anharmonicity, the long free paths of sound waves, any electrons' heat and a film's interfaces are left out.", "known_error": "It usually reads low, and it failed its check on films. For about 55 bulk oxide glasses at room temperature, it gave a median 0.8 of the measured value, and 0.65 to 1.1 for eight in ten. About a quarter of those were measured as diffusivities, which we multiplied by our own heat capacities. For 19 oxide and nitride films the median was 0.8 too, but that range was 0.5 to 1.6, and it predicted the changes between one laboratory's films no better than assuming none. In–Zn and In–Ga–Zn oxides read 0.45 to 0.75, and no oxide of Hf or Zr could be checked. Other temperatures are nearly unchecked, and the cold values can be much lower still, as Si₃N₄'s was at 100 K.", "at_300_k_w_per_m_k": 0.902, "along_x_y_and_z_at_300_k_w_per_m_k": [0.888, 0.991, 0.827], "by_temperature_w_per_m_k": {"100 K": 0.447, "150 K": 0.624, "200 K": 0.748, "250 K": 0.836, "300 K": 0.902, "400 K": 0.992, "500 K": 1.05, "600 K": 1.09}}, "dielectric_response": {"method": "Perturbation theory in r²SCAN+rVV10 by our DFT code, on a shifted 2×2×2 mesh, with the ions' part from the harmonic modes at Γ. One soft mode can dominate that part in a cell.", "known_error": "These weren't themselves checked against measurements. In 356 oxide cells both constants were a median 2% above those of a method in VASP, whose static constant erred by about 25% against measured oxides. That one was 1.6 to 1.8 times too high for five of nine films with much La or Zr, and only 0.4 to 0.6 of the four highest measured constants, those of Nb₂O₅, SrTa₂O₆, LaLuO₃ and a bismuth borate.", "electronic_dielectric_constant": 2.26, "static_dielectric_constant": 4.84, "mean_born_charges_e": {"Mg": 1.97, "O": -1.62, "P": 3.47, "Si": 3.2}}, "run_times": ["r²SCAN+rVV10 relaxation, perturbation theory with a field and Allen–Feldman sums in our DFT code (99 atoms): 642 s on 16 vCPUs (Intel Xeon)."]}